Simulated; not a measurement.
{"material": "amorphous As₁₆Se₇₈Te₆", "nominal_atomic_percent": {"As": 16.0, "Se": 78.0, "Te": 6.0}, "how_its_cells_were_made": "A learned potential (a NEP) cooled 6 melts of about 100 atoms (starting temperature 1200 K) at 0.7 K/ps, under 0.3 GPa, and another, PET-MAD, annealed them. VASP, in r²SCAN+rVV10 without spin, then relaxed each glass's atoms and volume at 0 K. The melts were cooled under a load, which was chosen to bring six trial glasses near their measured densities. So fast a quench leaves more disorder than a real glass has, and the composition may really crystallise or unmix.", "cell": "Number 1 of 5. One cell's values scatter about the glass's.", "atoms_in_the_cell": {"As": 16, "Se": 78, "Te": 6}, "structure": {"method": "A learned potential's quench, last relaxed in r²SCAN+rVV10 by our DFT code.", "cubic_cell_side_angstrom": 14.456, "positions_angstrom": {"As": [[6.26, 6.63, 8.99], [3.8, 4.64, 10.92], [5.93, 9.55, 12.97], [0.02, 1.42, 9.96], [11.71, 4.52, 5.06], [10.79, 12.69, 12.67], [13.09, 11.47, 7.23], [6.18, 10.11, 9.7], [6.05, 1.33, 2.92], [12.93, 11.55, 1.2], [13.76, 3.99, 13.94], [6.4, 6.89, 0.33], [3.96, 9.04, 4.64], [13.56, 6.06, 10.84], [12.38, 7.98, 7.3], [2.21, 1.28, 6.62]], "Se": [[14.14, 1.07, 1.34], [7.16, 11.15, 11.68], [1.4, 3.4, 7.37], [14.36, 12.72, 14.15], [0.2, 3.97, 11.7], [6.3, 10.31, 0.81], [1.08, 2.88, 0.69], [8.39, 6.32, 1.65], [5.96, 10.34, 4.31], [6.17, 4.57, 10.2], [2.62, 5.86, 9.2], [3.53, 8.51, 1.4], [0.11, 6.22, 14.32], [10.26, 10.36, 12.13], [14.1, 6.4, 6.62], [13.96, 0.02, 8.04], [12.24, 13.14, 10.73], [10.04, 7.8, 0.91], [11.49, 6.35, 12.06], [6.93, 6.82, 5.26], [5.92, 1.23, 5.36], [9.56, 0.11, 1.07], [10.24, 7.04, 6.46], [14.41, 9.81, 2.1], [12.46, 5.27, 8.87], [4.88, 12.2, 3.37], [3.61, 6.55, 12.38], [10.3, 4.53, 11.06], [2.01, 9.27, 7.72], [9.2, 2.08, 3.62], [2.29, 13.77, 10.92], [2.78, 11.48, 10.63], [11.46, 1.46, 3.73], [4.91, 6.91, 4.05], [8.53, 7.45, 9.46], [6.57, 5.3, 7.01], [6.03, 3.77, 3.01], [9.76, 11.5, 5.64], [3.74, 0.99, 2.29], [8.46, 11.26, 0.95], [0.94, 7.43, 4.85], [7.46, 7.69, 12.82], [13.71, 9.16, 9.83], [12.28, 3.53, 2.96], [3.86, 0.64, 9.81], [9.58, 1.59, 6.91], [9.18, 3.56, 5.49], [5.59, 12.05, 8.43], [1.44, 9.15, 13.0], [2.03, 11.54, 8.31], [4.43, 4.38, 1.45], [12.87, 0.86, 11.64], [7.53, 13.31, 8.09], [13.55, 6.35, 1.96], [8.06, 9.48, 8.35], [11.9, 10.54, 9.16], [11.37, 13.0, 6.58], [12.71, 9.69, 5.61], [5.35, 1.22, 11.58], [0.76, 1.55, 4.69], [9.83, 3.73, 0.27], [8.67, 4.14, 12.71], [0.92, 5.68, 3.34], [9.05, 14.07, 11.77], [10.9, 6.58, 4.25], [1.44, 12.06, 5.21], [4.16, 2.66, 6.03], [4.19, 8.72, 7.05], [10.55, 2.07, 8.92], [2.6, 7.85, 10.59], [10.9, 1.68, 14.42], [3.73, 1.89, 13.15], [9.69, 9.69, 2.26], [8.02, 13.04, 5.8], [5.71, 4.69, 13.96], [3.81, 0.02, 0.18], [12.26, 9.68, 13.2], [12.93, 12.98, 3.2]], "Te": [[3.72, 13.18, 5.41], [2.08, 10.37, 0.8], [7.6, 14.26, 13.86], [14.25, 10.92, 11.97], [13.11, 2.61, 8.03], [0.87, 13.87, 3.26]]}}, "density": {"method": "The volume that VASP's r²SCAN+rVV10 gave after the learned potential's quench.", "known_error": "It was about 4% under the measured density in 32 chalcogenide glasses and films.", "g_per_cm3": 4.47}, "thermal_conductivity": {"method": "Calculated by the harmonic theory of Allen and Feldman, in r²SCAN+rVV10 without spin, by our plane-wave PAW DFT code. That relaxed the cell's atoms again at its volume, to 0.003 eV/Å, and found its force constants by perturbation theory, at 300 eV and Γ. They were interpolated to 4×4×4 wavevectors, with the long-ranged forces of the Born charges. A mode's diffusivity sums its couplings to the others by the heat flux, and we gave that sum's delta function a Gaussian's standard deviation of 0.35 meV, which is four spacings of the lower half of the modes. The modes have Bose–Einstein statistics, and the structure is frozen at every temperature. Anharmonicity, the long free paths of sound waves, any electrons' heat and a film's interfaces are left out.", "known_error": "It usually reads low, and it failed its check on changes. For about 35 chalcogenide glasses and films at room temperature, it gave a median of about 0.75 of the measured value, and 0.6 to 1.15 for eight in ten. Most bulk selenides read about 0.7, as did Ge₂Sb₂Te₅, the best-measured film, while one laboratory's films and two Te-rich glasses mostly read high. It followed the changes among bulk Ge–Ga–Se glasses, but among like tellurides it did worse than assuming none. Other temperatures are unchecked, and many such glasses soften or crystallise below 600 K.", "at_300_k_w_per_m_k": 0.134, "along_x_y_and_z_at_300_k_w_per_m_k": [0.109, 0.143, 0.151], "by_temperature_w_per_m_k": {"100 K": 0.124, "150 K": 0.13, "200 K": 0.132, "250 K": 0.134, "300 K": 0.134, "400 K": 0.135, "500 K": 0.135, "600 K": 0.135}}, "dielectric_response": {"method": "Perturbation theory in r²SCAN+rVV10 by our DFT code, on one shifted k-point, with the ions' part from the harmonic modes at Γ. One soft mode can dominate that part in a cell.", "known_error": "These weren't checked against measurements, and defect levels in a quenched cell's gap can inflate them. In 99 chalcogenide cells the electronic constant was a median 6% above that of a method in VASP, and the static one 9%. In this cell, the program warned that the k-points may be too few for this response.", "electronic_dielectric_constant": 8.88, "static_dielectric_constant": 13.9, "mean_born_charges_e": {"As": 1.84, "Se": -0.56, "Te": 2.31}}, "notes_on_the_results": {"remarks": ["One melt gave no relaxation. The relaxation stalled."]}, "run_times": ["r²SCAN+rVV10 relaxation, perturbation theory with a field and Allen–Feldman sums in our DFT code (100 atoms): 1,773 s on 16 vCPUs (AMD EPYC)."]}